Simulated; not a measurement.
{"formula": "Y3Fe2Si3", "space_group": "Cmcm", "property": "a calculation that gave no result", "of": {"calculation": "magnetocrystalline anisotropy", "settings": {"functional": "r2SCAN", "self-consistent": false}}, "method": {"name": "magnetocrystalline anisotropy, for the crystal as relaxed in r²SCAN", "program": "dft"}, "notes": ["The remaining notes are on the crystal's structure and ground state.", "r²SCAN puts the magnetic metals Cr, Fe and Co too low in energy beside many of their compounds, so one that has been made can seem unstable, most of all where that element is among its competing phases.", "r²SCAN can give a metal moments that are too large, or that the real one lacks, and can choose the wrong order."], "structure": {"cell": {"a": 4.136, "b": 10.543, "c": 13.854}, "sites": [["Y", "4c", 0, 0.1342, 0.25], ["Y", "8f", 0, 0.4192, 0.1137], ["Fe", "8f", 0, 0.285, 0.5816], ["Si", "4c", 0, 0.8277, 0.25], ["Si", "8f", 0, 0.1184, 0.0386]], "relaxed_in": "r²SCAN", "starting_structure": "a calculated one from the Materials Project"}, "ground_state": {"method": "r²SCAN", "program": "dft", "energy_above_hull_meV_per_atom": 39, "magnetic_order": "antiferromagnetic"}, "notes_on_the_results": {"notes": ["The anisotropy is not settled, since the spins' response to spin–orbit coupling comes out unstable. An unstable response may be the method's fault, or the calculated collinear order may be no minimum."]}, "run_times": {"this_calculation": ["r²SCAN single point with force-theorem magnetic anisotropy, stopped by an error, 3 runs (16 atoms, 180 k-points, spin-polarised): 2.0 to 4.6 min each on 16 vCPUs (AMD EPYC), summing to 10 min."]}}